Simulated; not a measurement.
{"formula": "CuV2S4", "space_group": "Fd-3m", "property": "relaxed structure and ground state", "method": {"name": "PBE", "program": "dft", "in_general": "The crystal is relaxed with density functional theory in a plane-wave PAW code, using PBE, a GGA functional, with spin. DFT starts from a learned potential's guess (PET-MAD or PET-OMat) where that lies near the starting structure, and from the starting structure too where the guess goes far. A few collinear magnetic orders are tried wherever a moment survives, and the relaxation keeps the starting symmetry unless such an order lowers it. All this is at 0 K, for perfectly ordered crystals, without zero-point energy, spin–orbit coupling, a Hubbard U or long-range dispersion forces.", "caveats": ["The ground state's runs didn't search the filling of the open d or f shell, so a state of lower energy, perhaps with a gap, may have been missed."]}, "values": {"volume_Å3_per_atom": 16.99, "density_g_per_cm3": 4.1, "formation_energy_eV_per_atom": -0.779, "band_gap_eV": 0.0, "magnetic_order": "antiferromagnetic", "net_spin_moment_μB_per_formula_unit": 0.0, "largest_atomic_spin_moment_μB": 1.14}, "structure": {"origin_choice": 2, "cell": {"a": 9.836}, "sites": [["Cu", "8a", 0.125, 0.125, 0.125], ["V", "16d", 0.5, 0.5, 0.5], ["S", "32e", 0.2559, 0.2559, 0.2559]], "relaxed_in": "PBE", "starting_structure": "a calculated one from the Materials Project", "before_relaxation": {"space_group": "Fd-3m", "origin_choice": 2, "cell": {"a": 9.872}, "sites": [["Cu", "8a", 0.125, 0.125, 0.125], ["V", "16d", 0.5, 0.5, 0.5], ["S", "32e", 0.2561, 0.2561, 0.2561]]}}, "notes_on_the_results": {"notes": ["Relaxed CuV₂S₄: space group Fd-3m, 14 atoms in the primitive cell, 16.99 Å³ per atom, 4.10 g/cm³", "Neighbours: Cu has 4 S at 2.23 Å [CuS₄ tetrahedron]. V has 6 S at 2.40 Å [VS₆ octahedron]. S has 1 Cu at 2.23 Å and 3 V at 2.40 Å. The shortest V–V distance is 3.48 Å.", "Formation energy: −0.779 eV per atom, from fcc Cu (space group Fm-3m), bcc V (space group Im-3m) and orthorhombic S₈ (space group Fddd).", "Magnetism: antiferromagnetic, with no net moment. Spins are opposed in 2/3 of the V–V pairs at 3.48 Å. The spins form alternating (100) layers, 2.5 Å apart. The moments within atomic spheres, whose radii are about 0.4 of each atom's shortest bond and so grow with it, are V ±1.14 μB.", "This is the lowest state found from 14 collinear starts. On the structure relaxed from parallel spins, rougher runs with fewer k-points give the states these energies in meV per V, by the share of V–V pairs that are opposed: this order (2/3 at 3.49 Å and 2/3 at 6.05 Å), −13.9; 2/3 at 3.49 Å and 1/3 at 6.05 Å, −8.1; half at 3.49 Å and half at 6.05 Å, −2.4; parallel, 0. With each relaxed and with the full k-points, this state lies 18.8 meV per V below parallel spins. The list leaves out further states, from +6.0 up.", "This order strains the crystal by up to 0.6%, which is averaged out in the structure above.", "Band gap (PBE): none, so it is a metal. The density of states at the Fermi level, averaged over about 0.1 eV, is 0.68 per eV per atom."]}, "run_times": {"this_calculation": ["PBE single point, 19 runs: from 9 s (14 atoms, 5×5×5 k-mesh, light settings) to 71 s (28 atoms, 64 k-points, spin-polarised, light settings) on 4 vCPUs (Intel Xeon), summing to 6.4 min.", "PBE single point (14 atoms, 7×7×7 k-mesh, spin-polarised): 10 s on 16 vCPUs (AMD EPYC).", "PBE relaxation, 2 runs (14 atoms, 6×6×6 k-mesh, spin-polarised, 5 steps): 10 to 15 s each on 16 vCPUs (AMD EPYC).", "PBE single point with band energies (14 atoms, 7×7×7 k-mesh, bands at 176 k-points, spin-polarised): 15 s on 16 vCPUs (AMD EPYC).", "Together these used 39 vCPU-minutes."]}}